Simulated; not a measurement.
{"formula": "K2Cu2NiF6", "space_group": "C2/m", "property": "effective masses", "method": {"name": "r²SCAN+U without spin–orbit coupling or phonons, as the bare bands' conductivity masses, averaged over each edge's carriers at 300 K", "program": "The DFT code and BoltzTraP2 26.3.1"}, "notes": ["A carrier's mass is the harmonic mean over directions.", "The distance to the next band is the least at one k-point, among the states within 0.1 eV of the edge.", "The masses are averaged over magnetic domains.", "The moments are held in their order, which a real crystal may have lost at 300 K. Another order, even of nearly the same energy, can halve or double a heavy mass.", "Values are capped at 50 mₑ. A heavier mass is only rough, and the interpolation's noise can make it far too light.", "These masses can depend strongly on the U, and with the same U two codes differed by a quarter in one of our tests. Real carriers in such a crystal may hop as small polarons, which are left out.", "The remaining notes are on the crystal's structure and ground state.", "In our tests on five chlorides and bromides, the gap in r²SCAN with a U was up to 1.5 eV too narrow. We have tested no fluoride, whose gap may be several eV too narrow.", "r²SCAN+U can choose the wrong magnetic order, or give one to a crystal that really has none."], "caution": "Some of these results are doubtful; see the notes after them.", "values": {"electron_mass_mₑ": 0.74, "electron_masses_by_direction_mₑ": {"at 14° from a": 0.65, "along b": 0.72, "at 14° from the normal to the ab plane": 0.88}, "electron_density_of_states_mass_mₑ": 0.73, "effective_density_of_conduction_states_at_300_K_per_cm3": 1.6e+19, "distance_to_the_next_conduction_band_of_its_spin_eV": 0.71, "hole_mass_mₑ": 40, "hole_masses_by_direction_mₑ": {"along b": 24, "at 3° from a": 35, "at 3° from the normal to the ab plane": "over 50"}, "hole_density_of_states_mass_mₑ": 19, "effective_density_of_valence_states_at_300_K_per_cm3": 2.1e+21, "distance_to_the_next_valence_band_of_its_spin_eV": 0.0}, "structure": {"cell": {"a": 10.683, "b": 5.723, "c": 6.282, "beta": 122.61}, "sites": [["K", "4i", 0.2224, 0, 0.6815], ["Cu", "4i", 0.4276, 0, 0.2646], ["Ni", "2a", 0, 0, 0], ["F", "4i", 0.2182, 0, 0.115], ["F", "8j", 0.0534, 0.2415, 0.2677]], "relaxed_in": "r²SCAN+U (U = 2.4 eV on Ni)", "starting_structure": "a calculated one from the Alexandria database"}, "ground_state": {"method": "r²SCAN+U", "program": "dft", "energy_above_hull_meV_per_atom": 209, "magnetic_order": "antiferromagnetic"}, "notes_on_the_results": {"notes": ["Holes: 23.8 mₑ along b, 34.6 at 3° from a and 260 at 3° from the normal to the ab plane, with a harmonic mean of 40.1. Their density-of-states mass, with all bands and valleys, is 19.3 mₑ. At the edge's own wavevector, the next band of its spin lies 0.05 eV lower. Among the states within 0.1 eV of the edge, that vertical distance falls to zero.", "The gap of these bands, 1.35 eV, is well under HSE06's, 3.17, but HSE06 can overstate the gaps of such compounds, so either may be the nearer.", "The magnetic cell is twice as large as the crystal's primitive cell. That folds the bands, so the next band can be the same one, brought from another wavevector.", "A check of the slopes at some points suggests that the interpolation makes the holes about 9% too heavy."], "on_the_method": {"known_error": "We have no test on magnets or on bands as narrow as its holes', whose masses depend strongly on the functional and the U, and whose real carriers often hop as small polarons."}}, "run_times": {"this_property": ["r²SCAN+U single point with band energies, 5 runs (22 atoms, 128 k-points, spin-polarised): from 77 s (bands at 262 k-points) to 2.0 min (bands at 320 k-points) on 16 vCPUs (Intel Xeon), summing to 8.2 min.", "BoltzTraP2, band interpolation and Boltzmann transport (22 atoms, 22 bands, 488 irreducible k-points): 15 s on 4 vCPUs (AMD EPYC).", "Together these used 2.2 vCPU-hours."]}}